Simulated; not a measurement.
{"formula": "RaIrF6", "space_group": "R-3", "property": "Mössbauer parameters", "of": {"nucleus": "193Ir"}, "method": {"name": "r²SCAN", "program": "dft", "known_error": "These runs use the DFT code's usual PAW data, as the ground state did."}, "notes": ["The hyperfine field rests on the calculated magnetic order, leaves out its orbital and dipolar parts, which can be as large, and isn't given as a value. It has hardly been tested at this nucleus, and may be several times off.", "Spin–orbit coupling is left out, which can move the gradients at and beside Ir. In our tests it moved some heavy elements' by next to nothing, and Bi's in Bi₂Se₃ by over half.", "The gradients are those of the magnetic state, whose order, uneven filling of the orbitals or slight distortion can give a site a gradient or an asymmetry that the structure's symmetry forbids.", "The gradient at Ir depends on how its open d shell is filled, which spin–orbit coupling, left out here, can change. In our tests on four salts of Fe with nearly degenerate d orbitals, the splittings were mostly 1.6 to 3 times too large.", "The remaining notes are on the crystal's structure and ground state.", "Nearly all the compounds of Ra from which the hull is built are copies of like elements' compounds, so a missing competing phase is likelier than usual.", "The magnetic orders were compared without spin–orbit coupling, which is strong on Ir, and can change which is lowest.", "r²SCAN can choose the wrong magnetic order, or give one to a crystal that really has none."], "caution": "The crystal's structure or ground state is in some doubt; see the notes after the results.", "structure": {"cell": {"a": 7.518, "c": 7.41}, "sites": [["Ra", "3a", 0, 0, 0], ["Ir", "3b", 0, 0, 0.5], ["F", "18f", 0.0665, 0.2293, 0.6613]], "relaxed_in": "r²SCAN", "starting_structure": "a calculated one, made by putting other elements into a structure from the Materials Project or the Crystallography Open Database, with its cell estimated from like compounds, by learned potentials and a fit to DFT's volumes"}, "values": {"sites": {"Ir": {"isomer_shift_mm_per_s": -1.65, "quadrupole_splitting_mm_per_s": -6.62, "Vzz_1e21_V_per_m2": -42.8, "asymmetry": 0.12, "Vzz_axis": "towards a neighbouring F", "contact_hyperfine_field_T": null}}}, "ground_state": {"method": "r²SCAN", "program": "dft", "energy_above_hull_meV_per_atom": 0, "magnetic_order": "ferromagnetic", "kind_of_order_is_decided_in_this_method": false}, "notes_on_the_results": {"notes": ["The parameters are for atoms at rest. Velocities are for the γ ray of 73 keV. The splitting has the sign of eQVzz, for the ground level's tabulated quadrupole moment Q of +751 mb (Stone, IAEA, INDC(NDS)-0833, 2021).", "At Ir the calculation gives a contact hyperfine field of −44.0 T, counted as positive along the crystal's net spin moment.", "By Löwdin's projections in the DFT code, Ir's d orbitals hold 6.72 electrons, and dxy + dx²−y² − (dxz + dyz)/2 − dz² is −0.60, with z along the axis of Vzz. These counts move charge from anions to cations, so they compare only between sites with like neighbours, and to about 0.03 electron. A positive imbalance makes Vzz more positive, but uneven p orbitals, which aren't counted, often outweigh it.", "The isomer shift is against Ir metal, from the density at the nucleus by a straight line that is fitted to the measured shifts of 7 sites. So few sites make the known error itself unsure, and five of them are complex ions, which we calculated in salts of our own choice.", "The remaining notes are on the crystal's structure and ground state.", "The magnetic order is undecided, since the lowest states are too close to rank with confidence.", "A distortion to a lower symmetry strains the crystal by up to 2.2% and shifts atoms by up to 0.02 Å, which is averaged out in the structure that is given.", "Without a U, the gap in r²SCAN of a compound with moments on an open d shell can be several times too narrow.", "We don't give the band gap with spin–orbit coupling, which is in doubt."]}, "run_times": {"this_property": ["r²SCAN single point with electric field gradients (8 atoms, 360 k-points, spin-polarised): 74 s on 4 vCPUs (Intel Xeon).", "r²SCAN single point (8 atoms, 360 k-points, spin-polarised): 34 s on 16 vCPUs (AMD EPYC).", "Together these used 14 vCPU-minutes."]}}